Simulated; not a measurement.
{"formula": "Sr2Pd4GaGe3", "space_group": "P-4m2", "property": "orbital make-up of the electronic states", "method": {"name": "r²SCAN, with Löwdin's projections of the states", "program": "our DFT code", "known_error": "In our tests on 61 crystals, our DFT code and VASP agreed within 0.05 eV on a centre and 1 point on a share nine times in ten, but another choice of orbitals often changes a share by 10 to 60% of itself, and typically moves a centre by 0.1 eV, or by 0.3 for an early metal's d and 0.7 for a metal's p."}, "notes": ["Our DFT code projects the states on free atoms' orbitals, made orthogonal by Löwdin's method, and our own script averages over energy, so counts and shares are approximate.", "A shell's centre is the mean energy of the middle 80% of its filled states, over all its element's atoms, and its marks are the means around their 10% and 90% points. Its count includes its share of the bonds, so a formally empty shell has one too.", "Energies are from the Fermi level, and states are counted down to −12 eV, or −17 for Ga 4s, Ga 4p, Ge 4s and Ge 4p. A shell may have gaps between its marks, so its centre is a mean and needn't be a level. Weight in a distant band can pull a mark far out, and the centre too.", "Densities of states are of both spins, and are converged to about 5%, except beside narrow peaks and in dips. Those at the Fermi level are averaged over about 0.1 eV, so beside a steep edge they take in its tail.", "The rest of the states lies in shells that aren't named, such as most elements' outer s, or in no orbital, as between the atoms. Most metals' empty p shells aren't projected on, so their neighbours' counts and shares take in part of that weight.", "The empty d shell of Sr is projected on for the shares, and not for the counts.", "The d shell of Sr is wide enough to take in part of the neighbours' states, so its weight at the Fermi level can be too high."], "values": {"filled_shells": {"Pd 4d": {"electrons_per_atom": 9.3, "centre_eV": -3.5, "lower_mark_eV": -4.9, "upper_mark_eV": -2.0}, "Ga 4s": {"electrons_per_atom": 1.3, "centre_eV": -6.26, "lower_mark_eV": -8.6, "upper_mark_eV": -1.4}, "Ga 4p": {"electrons_per_atom": 2.2, "centre_eV": -2.85, "lower_mark_eV": -7.3, "upper_mark_eV": -0.3}, "Ge 4s": {"electrons_per_atom": 1.5, "centre_eV": -8.73, "lower_mark_eV": -9.9, "upper_mark_eV": -2.6}, "Ge 4p": {"electrons_per_atom": 3.0, "centre_eV": -2.98, "lower_mark_eV": -5.2, "upper_mark_eV": -0.4}}, "states_at_the_fermi_level_per_eV_per_atom": 0.51, "mean_states_per_eV_per_atom_in_ranges_from_the_fermi_level": {"−1.5 to 0 eV": 0.47, "−0.3 to 0 eV": 0.55, "0 to 0.3 eV": 0.48, "0 to 1.5 eV": 0.4}, "shares_at_the_fermi_level_percent": {"Ge 4p": 36, "Pd 4d": 23, "Sr 4d": 19, "Ga 4p": 11, "Ge 4s": 3, "Ga 4s": 1, "the rest": 7}, "states_at_the_fermi_level_per_eV_per_atom_of_its_element": {"Sr 4d": 0.48, "Pd 4d": 0.3, "Ga 4s": 0.054, "Ga 4p": 0.58, "Ge 4s": 0.046, "Ge 4p": 0.6}}, "structure": {"cell": {"a": 4.381, "c": 10.296}, "sites": [["Sr", "2g", 0, 0.5, 0.2509], ["Pd", "1a", 0, 0, 0], ["Pd", "1b", 0.5, 0.5, 0], ["Pd", "2g", 0, 0.5, 0.6292], ["Ga", "1c", 0.5, 0.5, 0.5], ["Ge", "1d", 0, 0, 0.5], ["Ge", "2g", 0, 0.5, 0.8766]], "relaxed_in": "r²SCAN", "starting_structure": "a calculated one from the Alexandria database"}, "ground_state": {"method": "r²SCAN", "program": "our DFT code", "energy_above_hull_meV_per_atom": 20, "magnetic_order": "none"}, "notes_on_the_results": {"notes": ["Within 1.5 eV of the Fermi level the density of states, per eV and atom and averaged over about 0.1 eV, is highest (0.62) at −0.55 eV. Within 1.5 eV of the Fermi level it is lowest (0.34) at +1.40 eV."]}, "run_times": {"this_property": ["Our DFT code, r²SCAN single point with density of states, 2 runs (10 atoms, 256 k-points, 1,575-point k-mesh for the density of states): 31 to 33 s each on 16 vCPUs (AMD EPYC).", "Of these, the runs added for the analysis of the shells (methods run: r²SCAN) used 8.3 vCPU-minutes.", "Of these, the runs added for the analysis of the Fermi level (methods run: r²SCAN) used 8.8 vCPU-minutes.", "A calculation may also rest on runs that weren't added for it."]}}